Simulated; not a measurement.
{"formula": "In4Sb3As", "space_group": "P-43m", "property": "surface energy and work function", "of": {"face": "(1 0 0)", "termination": "half a plane of SbAs, with 2 In at 1.55 Å beneath it as cut"}, "method": {"name": "r²SCAN+rVV10 on a slab", "program": "dft", "known_error": "In our r²SCAN tests, work functions were 0.2 eV too low on average and up to 0.7 (37 faces of 16 crystals), and five elements' mean surface energies within 21% of measurement; compounds' are untested."}, "notes": ["The surface stress is rough: in our test on one face of a metal, it went from 0.8 to 1.9 N/m with the mesh and the thickness.", "The cut leaves half of one plane on each side, and a face that ends in a whole plane can have very different values.", "The cut breaks 4.9 In–As (2.68 Å) and 4.9 In–Sb (2.81 Å) bonds per nm², for the two new faces together.", "The slab is bare and stoichiometric. A learned potential (PET-OMat) chose its cut and starting positions, from which r²SCAN+rVV10 relaxed it. A reconstruction may have been missed, and no other thickness was tried.", "The values leave out spin–orbit coupling."], "caution": "Some of these results are doubtful; see the notes after them.", "structure": {"cell": {"a": 6.413}, "sites": [["In", "4e", 0.2413, 0.2413, 0.2413], ["Sb", "3c", 0, 0.5, 0.5], ["As", "1a", 0, 0, 0]], "relaxed_in": "r²SCAN+rVV10", "starting_structure": "an ordered model of a disordered alloy, made by putting other elements into a structure from the Materials Project or the Crystallography Open Database and relaxing it with the learned potential PET-OMat", "slab": {"atoms": 32, "thickness_A": 12.8, "surface_cell": {"a": 6.41, "b": 12.83, "gamma": 90.0}}}, "values": {"surface_energy_J_per_m2": 0.73, "work_function_eV": null, "tensile_surface_stress_averaged_over_directions_N_per_m": 0.8, "outer_atoms_move_out_from_slab_middle_A": {"Sb": 0.14, "As": -0.07}}, "ground_state": {"method": "r²SCAN+rVV10", "program": "dft", "energy_above_hull_meV_per_atom": 15, "magnetic_order": "none"}, "notes_on_the_results": {"notes": ["The crystal has next to no gap, but the slab has one of 1.10 eV, and its Fermi level is taken at the middle of that. So its levels are unreliable, and aren't given as values.", "Relaxing forms new Sb–As bonds of 2.69 Å.", "It moves In atoms by up to 1.6 Å, so the values are of a face that has rearranged, and may no longer end as it was cut.", "Another cut of this face gives 0.68 J/m².", "The remaining notes are on the crystal's structure and ground state.", "The ground state's bands, in r²SCAN+rVV10, touch or overlap only slightly, and that functional can close a real gap."]}, "run_times": {"this_property": ["The learned potential PET-OMat, first guess at the structure, which DFT may not use (8 atoms): 11 s on 4 vCPUs (Intel Xeon).", "The learned potential PET-OMat, screening and relaxations of candidate slabs, 3 runs (at most 112 atoms): from 59 s (1 face) to 5.7 min (9 faces) on 16 vCPUs, summing to 8.0 min.", "r²SCAN+rVV10 relaxation in a fixed cell, 5 runs (cell with vacuum): from 33 s (24 atoms, 16 k-points, 6 steps) to 2.7 min (32 atoms, 18 k-points, 15 steps) on 16 vCPUs (AMD EPYC), summing to 9.2 min.", "r²SCAN+rVV10 single point, 7 runs: from 28 s (24 atoms, 36 k-points, cell with vacuum) to 2.5 min (48 atoms, 24 k-points, cell with vacuum) on 16 vCPUs (AMD EPYC), summing to 7.4 min.", "r²SCAN+rVV10 single point, 2 runs (8 atoms): 29 s (648 k-points) and 67 s (810 k-points) on 4 vCPUs (AMD EPYC).", "r²SCAN+rVV10 single point with band energies, 3 runs (bands at 14 k-points, cell with vacuum): from 65 s (24 atoms, 54 k-points) to 1.7 min (32 atoms, 45 k-points) on 16 vCPUs (AMD EPYC), summing to 4.5 min.", "Together these used 7.8 vCPU-hours.", "These runs were for 5 cuts of its faces together."]}}